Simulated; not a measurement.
{"formula": "SrHfV2O8", "space_group": "C2/m", "property": "effective masses", "method": {"name": "r²SCAN without spin–orbit coupling or phonons, as the bare bands' conductivity masses, averaged over each edge's carriers at 300 K", "program": "The DFT code and BoltzTraP2 26.3.1", "known_error": "In our tests against HSE06 with spin–orbit coupling, r²SCAN's mean masses were 8% off for the electrons of 12 semiconductors and 13% off for the holes of nine, which were mostly too light."}, "notes": ["A carrier's mass is the harmonic mean over directions.", "The distance to the next band is the least at one k-point, among the states within 0.1 eV of the edge.", "Coordinates of k are in the reciprocal axes of the conventional cell.", "The remaining notes are on the crystal's structure and ground state.", "In our tests on thirteen oxides of pentavalent V, the gap in r²SCAN was from 13% narrower than the measured one to 30% wider, and more often wider."], "values": {"electron_mass_mₑ": 1.3, "electron_masses_by_direction_mₑ": {"along b": 0.81, "along a": 1.2, "along c": 4.5}, "electron_density_of_states_mass_mₑ": 1.5, "effective_density_of_conduction_states_at_300_K_per_cm3": 4.6e+19, "conduction_bottom_at": "Γ", "distance_to_the_next_conduction_band_eV": 0.36, "hole_mass_mₑ": 2.4, "hole_masses_by_direction_mₑ": {"along b": 1.3, "at 37° from c": 2.7, "at 37° from the normal to the bc plane": 9.0}, "hole_density_of_states_mass_mₑ": 3.2, "effective_density_of_valence_states_at_300_K_per_cm3": 1.4e+20, "valence_top_at": "zone-boundary point k = (0, 0, 0.5)", "distance_to_the_next_valence_band_eV": 0.06}, "structure": {"cell": {"a": 8.736, "b": 5.731, "c": 7.344, "beta": 91.18}, "sites": [["Sr", "2a", 0, 0, 0], ["Hf", "2c", 0, 0, 0.5], ["V", "4i", 0.366, 0, 0.7265], ["O", "4i", 0.2307, 0, 0.5578], ["O", "4i", 0.2875, 0, 0.9281], ["O", "8j", 0.025, 0.2449, 0.293]], "relaxed_in": "r²SCAN", "starting_structure": "a calculated one, made by putting other elements into a structure from the Materials Project or the Crystallography Open Database and relaxing it with the learned potential PET-OMat"}, "ground_state": {"method": "r²SCAN", "program": "dft", "energy_above_hull_meV_per_atom": 1, "magnetic_order": "none"}, "run_times": {"this_property": ["r²SCAN single point with band energies (12 atoms, 48 k-points, bands at 82 k-points): 14 s on 4 vCPUs (AMD EPYC).", "r²SCAN single point with band energies, 4 runs (12 atoms, 48 k-points): from 8 s to 15 s (both of those: bands at 320 k-points) on 16 vCPUs (AMD EPYC), summing to 46 s.", "BoltzTraP2, band interpolation and Boltzmann transport (12 atoms, 5 bands, 589 irreducible k-points): 10 s on 4 vCPUs (AMD EPYC).", "Together these used 14 vCPU-minutes."]}}